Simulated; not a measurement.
{"formula": "LiSrAl3N4", "space_group": "P-1", "property": "relaxed structure and ground state", "method": {"name": "optB86b-vdW", "program": "VASP 6.6.1", "in_general": "The crystal is relaxed with density functional theory in VASP, a plane-wave PAW code, using optB86b-vdW, a nonlocal van der Waals functional, with spin. DFT starts from a learned potential's guess (PET-MAD or PET-OMat) where that lies near the starting structure, and from the starting structure too where the guess goes far. A few collinear magnetic orders are tried wherever a moment survives, and the relaxation keeps the starting symmetry unless such an order lowers it. All this is at 0 K, for perfectly ordered crystals, without zero-point energy, spin–orbit coupling or a Hubbard U. VASP gives the energies, forces and stresses, and our own optimiser moves the atoms and the cell, with the stress corrected for the finite cutoff."}, "structure": {"cell": {"a": 5.852, "b": 7.488, "c": 9.942, "alpha": 83.6, "beta": 76.83, "gamma": 79.57}, "sites": [["Li", "2i", 0.033, 0.1756, 0.3869], ["Li", "2i", 0.2923, 0.3192, 0.8551], ["Sr", "2i", 0.4774, 0.1157, 0.1285], ["Sr", "2i", 0.4961, 0.3664, 0.3727], ["Al", "2i", 0.0311, 0.9384, 0.1248], ["Al", "2i", 0.0519, 0.4539, 0.6236], ["Al", "2i", 0.0619, 0.7028, 0.8675], ["Al", "2i", 0.3197, 0.057, 0.6], ["Al", "2i", 0.325, 0.5596, 0.1019], ["Al", "2i", 0.331, 0.7927, 0.3526], ["N", "2i", 0.1173, 0.4154, 0.221], ["N", "2i", 0.1287, 0.1447, 0.9952], ["N", "2i", 0.1507, 0.6329, 0.4721], ["N", "2i", 0.1579, 0.9083, 0.7384], ["N", "2i", 0.3043, 0.7914, 0.1666], ["N", "2i", 0.3312, 0.2954, 0.6443], ["N", "2i", 0.3382, 0.0251, 0.4103], ["N", "2i", 0.3481, 0.5681, 0.9073]], "relaxed_in": "optB86b-vdW", "starting_structure": "a calculated one from the Materials Project", "before_relaxation": {"space_group": "P-1", "cell": {"a": 5.885, "b": 7.531, "c": 9.998, "alpha": 83.58, "beta": 76.82, "gamma": 79.55}, "sites": [["Li", "2i", 0.0327, 0.1745, 0.3875], ["Li", "2i", 0.2906, 0.3201, 0.8559], ["Sr", "2i", 0.4762, 0.1165, 0.1283], ["Sr", "2i", 0.4975, 0.3653, 0.3737], ["Al", "2i", 0.0309, 0.9382, 0.1246], ["Al", "2i", 0.052, 0.4543, 0.6234], ["Al", "2i", 0.0642, 0.7037, 0.867], ["Al", "2i", 0.3211, 0.0572, 0.6], ["Al", "2i", 0.3244, 0.559, 0.1023], ["Al", "2i", 0.3319, 0.7915, 0.3521], ["N", "2i", 0.1137, 0.4163, 0.2202], ["N", "2i", 0.1263, 0.1449, 0.9961], ["N", "2i", 0.1512, 0.6319, 0.4711], ["N", "2i", 0.1591, 0.9097, 0.7389], ["N", "2i", 0.302, 0.7906, 0.1673], ["N", "2i", 0.3308, 0.2953, 0.644], ["N", "2i", 0.338, 0.0226, 0.4116], ["N", "2i", 0.3492, 0.5691, 0.9077]]}}, "values": {"volume_Å3_per_atom": 11.56, "density_g_per_cm3": 3.7, "formation_energy_eV_per_atom": -1.338, "band_gap_eV": 2.94, "least_direct_gap_eV": 3.18, "magnetic_order": "none"}, "notes_on_the_results": {"notes": ["Relaxed LiSrAl₃N₄: space group P-1, 36 atoms in the primitive cell, 11.56 Å³ per atom, 3.70 g/cm³", "Neighbours: Li1 and Li2 have 4 N at 1.98 to 2.34 Å [LiN₄, with angles of 89 to 122°]. Sr1 and Sr2 have 8 N at 2.64 to 2.98 Å [SrN₈ cube]. Al1 and Al4 have 4 N at 1.86 to 1.98 Å and 2 Al at 2.63 to 2.66 Å [AlN₄, with angles of 93 to 120°]. Al2, Al3, Al5 and Al6 have 4 N at 1.88 to 1.97 Å and 1 Al at 2.64 to 2.66 Å [AlN₄, with angles of 93 to 119°]. N1 and N3 have 3 Al at 1.88 to 1.96 Å, 1 Li at 2.09 to 2.34 Å and 2 Sr at 2.67 to 2.90 Å. N2, N4, N6, N7 and N8 have 3 Al at 1.86 to 1.98 Å, 1 Li at 1.98 to 2.09 Å and 2 Sr at 2.64 to 2.87 Å. N5 has 3 Al (1 at 1.87 and 2 at 1.89 Å), 1 Li at 2.33 Å and 2 Sr at 2.75 and 2.98 Å. The shortest Li–Al distance is 2.70 Å, Sr–Al 3.10 Å, Sr–Sr 3.18 Å, Li–Sr 3.22 Å and Li–Li 3.28 Å.", "Formation energy: −1.338 eV per atom, from bcc Li (space group Im-3m), fcc Sr (space group Fm-3m), fcc Al (space group Fm-3m) and N₂ molecules.", "Magnetism: no moments survive from a start with parallel spins.", "Band gap (optB86b-vdW): 2.94 eV, indirect, from a point near k = (0.13, 0.32, 0.5) to the zone-boundary point k = (0.5, 0.5, 0.5). The least direct gap is 3.18 eV, at a point near k = (0.24, 0.41, 0.55). Here k is in the reciprocal axes of the conventional cell."]}, "run_times": {"this_calculation": ["The learned potential PET-MAD, first guess at the structure, which DFT may not use (36 atoms): 16 s on 4 vCPUs (AMD EPYC).", "VASP, optB86b-vdW single point, 2 runs (36 atoms): 4.4 min (12 k-points, spin-polarised, light settings) and 4.6 min (60 k-points) on 32 vCPUs (AMD EPYC).", "The learned potential PET-OMat, finite-difference Hessian to precondition DFT's relaxation (36 atoms): 20 s on 4 vCPUs (AMD EPYC).", "VASP, optB86b-vdW relaxation (36 atoms, 12 k-points, 3 steps): 7.1 min on 32 vCPUs (AMD EPYC).", "VASP, optB86b-vdW single point with band energies (36 atoms, 24 k-points, bands at 201 k-points): 20 min on 32 vCPUs (Intel Xeon).", "Together these used 19 vCPU-hours."]}}